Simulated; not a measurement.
{"formula": "Y3BiS6", "space_group": "R-3", "property": "spin–orbit splittings at the band edges", "method": {"name": "r²SCAN with spin–orbit coupling", "program": "dft", "known_error": "In our tests on 11 semiconductors with no atom heavier than tellurium, r²SCAN's split-off energies were typically 5% under the measured ones (in Carrier and Wei, arXiv:cond-mat/0403409), while its gaps are usually too narrow, and its spin splittings have had only one test against measurement (Sakano et al., arXiv:1205.3005)."}, "notes": ["The bands, and so the gap, were made self-consistent with spin–orbit coupling, with no atom moved.", "The crystal has an inversion, which with time reversal keeps every level twofold, so no band's spins are split.", "Coordinates of k are in the reciprocal axes of the conventional cell.", "The remaining notes are on the crystal's structure and ground state.", "Without spin–orbit coupling, the gap in r²SCAN+rVV10 of a compound of Pb, Bi or Po can be far wider than the real one, as it is in PbTe and Bi₂Te₃.", "With spin–orbit coupling a gap in r²SCAN+rVV10 is usually too narrow, so it needn't be nearer the real one than the gap without."], "values": {"r²SCAN_gap_without_the_coupling_eV": 2.41, "r²SCAN_gap_with_the_coupling_eV": 1.77, "valence_top_at": "zone-boundary point k = (0.5, 0.5, 0)", "conduction_bottom_at": "Γ", "valence_spin_splitting_meV": 0, "valence_spin_splitting_coefficient_α_eV_Å": 0, "conduction_spin_splitting_meV": 0, "conduction_spin_splitting_coefficient_α_eV_Å": 0}, "structure": {"cell": {"a": 11.461, "c": 13.767}, "sites": [["Y", "18f", 0.0485, 0.2691, 0.2053], ["Bi", "3a", 0, 0, 0], ["Bi", "3b", 0, 0, 0.5], ["S", "18f", 0.0175, 0.2175, 0.3984], ["S", "18f", 0.0308, 0.1927, 0.8688]], "relaxed_in": "r²SCAN+rVV10", "starting_structure": "a calculated one from the Alexandria database"}, "ground_state": {"method": "r²SCAN+rVV10", "program": "dft", "energy_above_hull_meV_per_atom": 66, "magnetic_order": "none"}, "notes_on_the_results": {"notes": ["Without the coupling, neither edge is a threefold level that lies clear of the other bands, so no split-off energy is given.", "The remaining notes are on the crystal's structure and ground state.", "Another structure of this formula, one from Alexandria in space group P2_1/m, lies 45 meV per atom below the crystal."]}, "run_times": {"this_property": ["r²SCAN single point (20 atoms, 3×3×3 k-mesh): 12 s on 4 vCPUs (AMD EPYC).", "r²SCAN single point (20 atoms, 81 k-points): 9 s on 16 vCPUs (AMD EPYC).", "r²SCAN single point with band energies (20 atoms, 3×3×3 k-mesh, bands at 35 k-points): 8 s on 16 vCPUs (AMD EPYC).", "r²SCAN single point with band energies (20 atoms, 3×3×3 k-mesh, bands at 12 k-points): 15 s on 4 vCPUs (AMD EPYC).", "r²SCAN+SOC single point with band energies (20 atoms, 3×3×3 k-mesh, with a search for the band edges over many further k-points): 15 s on 16 vCPUs (AMD EPYC).", "Together these used 10 vCPU-minutes."]}}